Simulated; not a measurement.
{"title": "A matched pair for the selective deposition of Mo: Mo(PhEt)₂, with no inhibitor, on TaN(100) and on SiO₂", "precursor": "Mo(PhEt)₂ [bis(ethylbenzene)molybdenum]", "co-reactant": "H₂ [hydrogen]", "series": ["Selective deposition: Mo(PhEt)₂ [bis(ethylbenzene)molybdenum], with no inhibitor, on two surfaces. The first is each member in turn, and the second is amorphous SiO₂ with 4.1 OH per nm²", "Selective deposition: each precursor, with no inhibitor, on two surfaces. The first is bare cubic TaN(100), distorted, and the second is amorphous SiO₂ with 4.1 OH per nm²"], "method": "Plane-wave PAW DFT, on periodic slabs. Learned potentials quenched any glass and proposed the poses and paths, and r²SCAN+rVV10 refined the lowest, so it gives the structures, bond lengths and charges. The other functionals' energies are single points on those structures, with hybrids only where the slab has a gap. A lower pose or path may exist, and only a few sorts of first reaction were searched.", "known_errors": "Such calculations failed our test of whether they predict a measured selectivity. A kinetic rule, which we fixed beforehand, turned their energies into a call of growth on one surface, on the other, or with no selectivity. It was right for 22 of 50 published cases (44%), where always saying “no selectivity” is right for 25. Of the 25 selective cases it got 6 and had 3 backwards, and it called 9 of the other 25 selective. Where all the functionals agreed it was right for 19 of 38. On 24 further cases it got 11, as does that same guess. This tests the slabs, the energies and that rule together, and says nothing of any one energy's accuracy. The simpler comparisons of rates that are given here weren't tested themselves, and neither they nor the methods' agreement should be read as a forecast of whether or where a film grows. Each surface is one small, ideal patch, which is taken to stay as it is. A rate is that of the most reactive site that was found, however scarce, so a face with few such sites can seem as reactive as one with many. Steps, grain boundaries, dirt, later reactions, the precursor's decomposition in the gas and the growth of nuclei are left out, so a ratio of first steps' rates isn't a film's selectivity. This method's transition states missed our check against measurements: r²SCAN+rVV10 put 18 of 19, mostly of small molecules on silicon and metals, lower against the gas than experiments do, and was off by 0.38 eV on average (76% of their mean size, or 3.7 decades in a rate at 250 °C), and rev-vdW-DF2 by 0.30 eV (59%). A second check judged r²SCAN+rVV10's mean errors by pass marks that we fixed beforehand. Its measurements are mostly of small molecules, and its desorptions mostly of weakly bound ones, near 200 K. The 55 free-energy barriers to desorption from metals were 22% off, mostly too high, which passes, but is no better than guessing one value for all (rev-vdW-DF2 was 30% off, mostly too low, and misses). Without Au and Ag r²SCAN+rVV10's error is 32%, which would miss. The 31 on bare oxides and graphite were 18% off, which passes (rev-vdW-DF2 was 29% off, and misses). The 20 prefactors of desorption were 1.5 decades off, mostly too high, which only just passes, but is no better than guessing one value for all. The 16 free-energy barriers to a first reaction on metals were 26% off, mostly too low, which misses (rev-vdW-DF2 was 26% off, mostly too low, and misses). The 14 free-energy barriers to a layer's decomposition on metals were 51% off, mostly too high, which misses, and is no better than guessing one value for all (rev-vdW-DF2 was 50% off, and misses). The worst was four times too high, in a perfect layer that left its fragments no free site, and 3 more layers gave no value. The 10 chances that a precursor reacts at a collision were 4.2 decades off, too high in 8, which misses, and is no better than guessing one value for all (rev-vdW-DF2 was 4.0 decades off, too high in 8, and misses). About half of those references are our estimates from the dose that saturates a face, whereas the calculation is for its best site. The 12 chances that H₂ or CH₄ reacts at a collision with a metal were 1.6 decades off, too high in 12, which passes (rev-vdW-DF2 was 1.0 decades off, too high in 10, and passes). The 43 full layers' densities were 27% off, which misses. On metals the outcome was right for 42 of 43 molecules that react on heating, and 18 of 27 that leave whole, which misses. Another 5 of its slowest cases hadn't ended. No rate was checked for a precursor of Mo, Ru or Hf, on a native oxide, or for any precursor on a layer. The TaN(100) slab isn't in its lowest form. The values here count from the slab as it was prepared, unless they say otherwise. We didn't test whether a state has taken a lower form. Our TaN(100) has only three planes, which may be too few. The SiO₂ slab isn't in its lowest form. The values here count from the slab as it was prepared, unless they say otherwise.", "definitions": "Energies are electronic ones, in eV, with no zero-point term. A binding energy, a top and a reaction energy count from the surface and the molecule apart, and are negative where they lie lower. A reaction's top is its highest saddle, or what stands in for one, and its products may lie higher still. Its barrier is that top above the whole molecule's bound state, as it's given. No barrier was searched between that state and the gas or a path's start, so the desorption barrier is taken as the binding's size. A reaction's values are those of the site where its path was followed, and its product may lie lower at another. A table of the fastest reaction's rates takes each method's own fastest at each temperature. A star marks what is bound to the surface, and ·H a molecule or ligand that has taken up a hydrogen.", "rates": {"about": "Rates are by transition-state theory, from each named method's energies on r²SCAN+rVV10's structures, with a value for each temperature. The spread is the range of the methods' logarithms. rev-vdW-DF2 and optB88-vdW are close kin, so their agreement shows little. Gases are ideal, with their translation, rigid rotation, symmetry number and spin. Calculated vibrations are r²SCAN+rVV10's harmonic ones, of the whole molecule and of the surface's light atoms that it engages. A small imaginary one counts as real, and any under 50 cm⁻¹ is raised to that. Estimated vibrations come from a rule of ours, which turns a gas's rigid motions into soft vibrations and is fitted to calculated ones, so their prefactors are only typical ones. On 919 calculated states, most of them outside that fit, it misses the free energy's thermal part by 12% on average (about 13-fold in a rate at 280 °C), and by far more with bulky ligands, so it's shifted to match a like calculated state where there is one. Where H₂ meets a precursor's fragment, the estimate for a top or an added product is instead the median of the like calculated ones, which misses those by 7% on average. Every site is taken to cover 0.2 nm², to match the calculated one, to ignore its neighbours and to trap each molecule that strikes it while it's empty. Desorption follows from that by detailed balance. “At once” marks a constant over kT/h, about 10¹³ s⁻¹, where this theory fails and no spread is given. A reaction's rate is how fast an unreacted site is converted for good, if that were its only reaction. A product can fall back until its by-product leaves, or until a further step uses it up, which is assumed to take a second. Only the time that a site spends unreacted is counted, so a rate can exceed that step's. An H atom that splits off an arriving molecule on a metal is assumed not to return. The rate includes the wait for a molecule, so it can't exceed the collisions, and methods that all reach that limit may still differ on the barrier. Tunnelling, other conformers and a weakly bound molecule's free gliding are left out, so the spread isn't the whole error. These are single steps on an ideal face, and not rates of growth.", "celsius": [150, 250, 350], "pressures_Pa": {"precursor": 10, "co-reactant": 100}}, "surfaces": {"TaN(100)": {"is": "bare cubic TaN(100), distorted", "note": "Real cubic TaN has vacancies. This perfect, thin slab distorts, which lifts one top N in four and lowers the energy by about 0.17 eV for each top Ta. That pattern is this cell's, not a measured one, and an adsorbate can change it.", "work_function_eV": {"r²SCAN+rVV10": 3.34}}, "SiO₂": {"is": "amorphous SiO₂ with 4.1 OH per nm²", "note": "This is one patch of 1.5 nm² of one glass, whose sites differ from each other and from other patches'. It has strained small rings, and hollows about 5 Å deep.", "slab's_band_edges_from_the_vacuum_eV": {"r²SCAN+rVV10": {"highest_filled": -8.15, "lowest_empty": -1.93}, "HSE06-D3(BJ)": {"highest_filled": -9.09, "lowest_empty": -1.75}}}}, "precursor_on_the_clean_surfaces": {"SiO₂": {"whole_molecule": {"held_by": "no bond or hydrogen bond, going by distances", "shortest_distances_Å": {"its Mo to the face's H": 2.83}, "bader_charge_of_the_bound_molecule_e": 0.12, "binding_energy_eV": {"r²SCAN+rVV10": -1.25, "rev-vdW-DF2": -1.07, "optB88-vdW": -1.46, "HSE06-D3(BJ)": -1.32, "ωB97M-V": -1.36, "spread": "0.39 eV (31%)"}, "vibrations": "calculated", "desorption": {"log10_prefactor_per_second_at_250_C": 18.4, "log10_rate_constant_per_second": {"r²SCAN+rVV10": [5.3, 7.8, 9.5], "rev-vdW-DF2": [7.4, 9.5, 10.9], "optB88-vdW": [2.8, 5.8, 7.8], "HSE06-D3(BJ)": [4.4, 7.1, 8.9], "ωB97M-V": [4.0, 6.8, 8.6], "spread": [4.6, 3.7, 3.1]}}}, "fastest_reaction_by_r²SCAN+rVV10_at_250_C": {"equation": "O–H* + Mo(PhEt)₂ → O–Mo(PhEt)(PhEt·H)*", "doubts": ["Its top is the highest structure on the lowest way through all that DFT's search calculated, and may be no true saddle.", "Some of these results are doubtful; see the notes after them."], "sort": "addition of the face's O–H to its PhEt ligand and its Mo", "lengths_at_its_top_Å": {"O–H, parting": 2.18, "H–C, forming": 1.13, "Mo–O, forming": 3.33}, "bader_charge_of_the_gas's_atoms_at_its_end_e": 0.81, "reaction_energy_eV": {"r²SCAN+rVV10": -1.13, "rev-vdW-DF2": -1.01, "optB88-vdW": -1.49, "HSE06-D3(BJ)": -1.05, "spread": "0.48 eV (42%)"}, "vibrations": "calculated", "log10_prefactor_per_second_at_250_C": 12.7, "notes_on_the_results": {"doubts": ["An approximate top stands in for its transition state, so its rate is rough. By r²SCAN+rVV10 at 250 °C its product mostly falls back, so its rate rests on the assumed further step, and would be higher if that is quicker.", "Its reaction energy is that of a lower form of the product, to which no way was calculated."]}}, "other_reactions": [{"equation": "Mo(PhEt)₂ → Mo(PhEt)* + PhEt", "doubts": ["Some of these results are doubtful; see the notes after them."], "r²SCAN+rVV10": {"reaction_energy_with_the_by_product_in_the_gas_eV": 1.58}, "notes_on_the_results": {"doubts": ["Its top is a constrained structure, and no saddle."]}}]}}, "co_reactant_on_the_clean_surface": {"TaN(100)": {"cell": "1.54 nm², 96 atoms before the gas, 3×3 k-points and 510 eV", "doubts": ["Some of these results are doubtful; see the notes after them."], "whole_molecule": {"held_by": "no bond or hydrogen bond, going by distances", "shortest_distances_Å": {"its H to the face's Ta": 2.24}, "bader_charge_of_the_bound_molecule_e": 0.0, "binding_energy_eV": {"r²SCAN+rVV10": -0.19, "rev-vdW-DF2": -0.08, "optB88-vdW": -0.08, "spread": "0.11 eV (58%)"}, "vibrations": "calculated", "desorption": {"log10_rate_constant_per_second": {"r²SCAN+rVV10": ["at once", "at once", "at once"], "rev-vdW-DF2": ["at once", "at once", "at once"], "optB88-vdW": ["at once", "at once", "at once"]}}}, "fastest_reaction_by_r²SCAN+rVV10_at_250_C": {"equation": "H₂ → H* + H*, on the face's metal atoms", "doubts": ["Some of these results are doubtful; see the notes after them."], "sort": "scission of its H–H bond on the face's metal atoms", "lengths_at_its_top_Å": {"H–H, parting": 1.07}, "bader_charge_of_the_gas's_atoms_at_its_end_e": -0.92, "barrier_eV": {"r²SCAN+rVV10": 0.33, "rev-vdW-DF2": 0.38, "optB88-vdW": 0.4, "spread": "0.07 eV (21%)"}, "top_eV": {"r²SCAN+rVV10": 0.13, "rev-vdW-DF2": 0.3, "optB88-vdW": 0.32, "spread": "0.19 eV (146%)"}, "reaction_energy_eV": {"r²SCAN+rVV10": -1.17, "rev-vdW-DF2": -0.83, "optB88-vdW": -0.94, "spread": "0.34 eV (29%)"}, "vibrations": "calculated", "log10_prefactor_per_second_at_250_C": 12.2, "notes_on_the_results": {"doubts": ["By r²SCAN+rVV10 at 250 °C its H could return within a second, so its rate holds only if that H is carried off."]}}, "log10_rate_of_the_fastest_reaction_per_site_per_second": {"r²SCAN+rVV10": [2.4, 2.7, 2.9], "rev-vdW-DF2": [0.4, 1.1, 1.5], "optB88-vdW": [0.2, 0.9, 1.4], "spread": [2.2, 1.8, 1.5]}, "other_reactions": [{"equation": "H₂ → H* + H*, with one H going to the face's N", "r²SCAN+rVV10": {"top_eV": 0.4, "reaction_energy_eV": -0.54}, "notes_on_the_results": {"doubts": ["At 250 °C its product mostly falls back."]}}], "notes_on_the_results": {"doubts": ["The single point of the bound molecule has a force of 0.13 eV/Å, where the run that made its structure had 0.02. That run had no spin, and the single point has moments."]}}}, "comparison": {"about": "These are calculated steps on ideal slabs, and no forecast of whether or where a film grows, even where the methods agree. A rule that we built on such steps called 22 of 50 published cases of selective deposition rightly (44%), where always saying “no selectivity” gets 25. What follows comes from the same states as the rates above. The precursor's uptake is how often an empty site gains it for at least a second. Where the bound molecule stays that long, every collision is assumed to count, less any that a calculated saddle before that state turns back. Otherwise it's the collisions times the chance of its likeliest reaction that leaves its central atom there. It has a range where a product can fall back or carry that atom off, or where the whole molecule, if it ignored its neighbours, would fill most sites but leaves within a second, as the further step that uses that state up takes a second or no time. Where r²SCAN+rVV10 has a by-product leave within that second, its calculated exit is the further step, and gives no range.", "log10_of_the_precursor's_uptake_on_TaN(100)_over_that_on_SiO₂": {"r²SCAN+rVV10": ["5.9 to 7.4", "5.9 to 9.7", "5.9 to 11.3"], "rev-vdW-DF2": ["6.5 to 8.9", "6.4 to 10.9", "6.2 to 12.2"], "optB88-vdW": ["0.0 to 3.2", "2.0 to 6.3", "2.6 to 8.4"], "spread": [6.5, 4.6, 3.8]}, "at_250_C": "By r²SCAN+rVV10, on TaN(100) the precursor is taken up by reacting (Mo(PhEt)₂ → C₁₆H₁₉Mo* + H*, by C–H scission, on the face's metal atoms), at about 10^4 s⁻¹. On TaN(100) part of that reaction's way has no calculated top, so the rate may be too high. On SiO₂ the precursor is taken up by reacting (O–H* + Mo(PhEt)₂ → O–Mo(PhEt)(PhEt·H)*), at very roughly 10^-6 s⁻¹, or at very roughly 10^-2 s⁻¹ if that product, which can fall back, is used up at once. On SiO₂ the top is approximate, so the rate is rough. On SiO₂ that reaction may have an easier way than the one that is given, so the rate may be too low. Its calculated uptake is at least tenfold faster on TaN(100) by all 3 methods."}, "run_times": {"about": "Measured hours of all the calculations that this pair draws on, most of which other records share. A card is a GPU.", "programs": ["dft", "dft", "PET-MAD-S 1.6.0", "dft-python", "simple-dftd3 1.7"], "r²SCAN+rVV10": {"core_hours": 3494.7, "card_hours": 1.13}, "rev-vdW-DF2": {"core_hours": 109.99}, "optB88-vdW": {"core_hours": 105.89}, "HSE06-D3(BJ)": {"core_hours": 58.28, "card_hours": 0.09}, "ωB97M-V": {"core_hours": 278.64, "card_hours": 0.13}, "searches, and other runs": {"core_hours": 909.22, "card_hours": 0.23}}}